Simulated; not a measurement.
{"formula": "HgZn2Te3", "space_group": "Cc", "property": "point defect", "of": {"defect": "interstitial H"}, "method": {"name": "HSE06 supercell at one k-point, with the atoms held where r²SCAN+rVV10 left them after a search in PBEsol, and corrected for its size", "program": "VASP 6.6.1, with our DFT code for the band gap and the permittivities, and pydefect 0.10.1 for the correction", "known_error": "Hydrogen's levels were 0.09 eV from measured ones on average in eight semiconductors."}, "notes": ["Charges from +1 to −1 were calculated, in a supercell of 48 atoms whose images lie 11.6 Å apart. There, at one mean-value k-point, away from Γ, VASP relaxed ten defect structures with PBEsol, and then, with r²SCAN+rVV10, the best at each charge that the defect held. A relaxation stops, often at its first step in the second functional, once it is predicted to gain under 4 meV more in the first or 8 meV in the second, and that gain is counted. One that runs out of steps may have up to 50 meV left. The size correction (after Kumagai and Oba) uses a static permittivity of 13.3 to 13.6 by axis.", "Only its likeliest places were calculated, so a lower one may have been missed. Only the nearest neighbours are listed, so longer bonds may be left out.", "The remaining notes are on the crystal's structure and ground state.", "Without spin–orbit coupling, a narrow gap in r²SCAN+rVV10 of a compound of Sb, Te, Hg or Tl can be too wide as well as too narrow.", "With spin–orbit coupling a gap in r²SCAN+rVV10 is usually too narrow, so it needn't be nearer the real one than the gap without."], "structure": {"cell": {"a": 7.609, "b": 13.22, "c": 7.603, "beta": 109.23}, "sites": [["Hg", "4a", 0, 0.0868, 0], ["Zn", "4a", 0.0021, 0.2538, 0.5027], ["Zn", "4a", 0.0018, 0.417, 0.0013], ["Te", "4a", 0.1088, 0.418, 0.3689], ["Te", "4a", 0.1344, 0.2604, 0.871], ["Te", "4a", 0.1372, 0.0925, 0.3911]], "relaxed_in": "r²SCAN+rVV10", "starting_structure": "a calculated one from the Alexandria database"}, "values": {"host_band_gap_eV": 1.44, "stable_charges": [1, -1], "transition_levels": [{"charges": "+1/-1", "above_valence_band_eV": 1.16, "below_conduction_band_eV": 0.27}]}, "ground_state": {"method": "r²SCAN+rVV10", "program": "our DFT code", "energy_above_hull_meV_per_atom": 4, "magnetic_order": "none"}, "notes_on_the_results": {"notes": ["VASP then ran HSE06 on three of the defect's structures and on the perfect cell, with the atoms held. Those are the states that were stable in r²SCAN or might become so, and the hybrid hasn't tested any other charge. The valence-band top is the perfect cell's highest level, moved by r²SCAN's step from its k-point to the true top, and the gap of 1.4 eV is HSE06's by our DFT code. These values leave out spin–orbit coupling, which narrows the ground state's gap by 0.26 eV.", "As the Fermi level rises through the gap, the defect's charge goes from +1 to −1. (+1/−1) lies 1.16 eV above the valence-band top and 0.27 eV below the conduction-band bottom. It takes more than one electron at once (negative U), and there the charge 0 lies 0.27 eV higher by a hydrogen-like estimate.", "Counting from the valence-band top, the study from r²SCAN+rVV10's energies, in the same gap, has (+1/−1) at 1.04 eV.", "At a charge of +1, it has 1 Te at 1.69 Å. At a charge of −1, it has 1 Zn at 1.59 Å, and one Zn atom has moved 1.3 Å towards it."]}, "run_times": {"this_property": ["Our DFT code, r²SCAN single point, 2 runs (12 atoms): 9 s (3×3×3 k-mesh) and 48 s (5×5×5 k-mesh) on 4 vCPUs.", "Our DFT code, r²SCAN single point with band energies (12 atoms, 4×4×4 k-mesh, bands at 94 k-points): 43 s on 4 vCPUs (Intel Xeon 6975P-C).", "Our DFT code, r²SCAN single point with band energies (12 atoms, 4×4×4 k-mesh, bands at 5 k-points): 3 s on one H100 GPU.", "Our DFT code, HSE06 single point (12 atoms, 36 k-points): 3.5 min on 16 vCPUs (Intel Xeon).", "Our DFT code, r²SCAN single point with band energies (12 atoms, 4×4×4 k-mesh, bands at 4 k-points): 14 s on 4 vCPUs (AMD EPYC 9R45).", "Our DFT code, r²SCAN DFPT Γ-point phonons, permittivity and Born charges with their ground state (12 atoms, 4×4×4 k-mesh, further k-points of its own for the field's response): 18 min on 4 vCPUs (Intel Xeon 6975P-C).", "pydefect, finite-size charge corrections, 16 runs: 2 to 3 s each on 4 vCPUs (AMD EPYC), summing to 36 s.", "Its runs, timed or not, include those on the perfect crystal, and the semilocal search for the defect's structures."]}}